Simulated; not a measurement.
{"formula": "AlPO4", "space_group": "P2/c", "property": "large polarons", "method": {"name": "r²SCAN, by Fröhlich's model and Feynman's solution of it, from the band masses, the Born charges and the vibrations at Γ", "program": "dft", "known_error": "In our tests on six simple semiconductors and halides, the electrons' coupling lay within 20% of the value that follows from measurements in five (listed by Devreese, arXiv:cond-mat/0004497) and was half of it in CuCl (whose measured phonon we took from memory), and holes, edges of d or f bands and compounds of Pb, Bi or Po weren't tested."}, "notes": ["Masses are in electron masses, at the polar phonons' energy from each band edge, and α is the Fröhlich coupling. The model leaves out short-range forces, which can trap a carrier whatever its α.", "Here k is in the reciprocal vectors of the cell that is given.", "The remaining notes are on the crystal's structure and ground state.", "The gap in r²SCAN is typically 20 to 30% too narrow, by our tests."], "values": {"electron_frohlich_coupling": 1.96, "electron_polaron_binding_meV": 175, "electron_polaron_mass_m_e": 0.76, "hole_frohlich_coupling": 8.11, "hole_polaron_binding_meV": null, "hole_polaron_mass_m_e": null, "mean_longitudinal_polar_phonon_meV": 87}, "structure": {"cell": {"a": 10.88, "b": 4.872, "c": 8.74, "beta": 90.26}, "sites": [["Al", "2e", 0, 0.0372, 0.25], ["Al", "4g", 0.3342, 0.2446, 0.9844], ["P", "2f", 0.5, 0.4623, 0.25], ["P", "4g", 0.1668, 0.2605, 0.5154], ["O", "4g", 0.0689, 0.2374, 0.3904], ["O", "4g", 0.1145, 0.1649, 0.6683], ["O", "4g", 0.205, 0.4395, 0.0307], ["O", "4g", 0.2809, 0.0916, 0.4731], ["O", "4g", 0.3977, 0.3546, 0.8127], ["O", "4g", 0.4473, 0.2777, 0.1247]], "relaxed_in": "r²SCAN", "starting_structure": "a measured one from the Crystallography Open Database"}, "ground_state": {"method": "r²SCAN", "program": "dft", "energy_above_hull_meV_per_atom": 0, "magnetic_order": "none"}, "notes_on_the_results": {"notes": ["ε∞ is 2.33 and ε₀ is 4.50, and 1/ε∞ − 1/ε₀, as a mean over directions, is 0.208. The longitudinal polar modes that screen most lie between 33 and 156 meV. One mean stands for them only roughly.", "Electrons, at Γ: the conductivity mass is 0.52, and α uses ⟨√m⟩² = 0.51. Summed over the polar modes, α is 1.96, and with a mean phonon of 87 meV the length √(ħ/2mω) is 9.3 Å. The polaron is bound by 175 meV, and its mass is 0.76.", "Holes, at the zone-boundary point k = (0, 0.5, 0): the conductivity mass is 14, and α uses ⟨√m⟩² = 8.8. Summed over the polar modes, α is 8.11, and with a mean phonon of 87 meV the length √(ħ/2mω) is 2.2 Å. The polaron is bound by 858 meV, and its mass is 550. With the band's anisotropy, the coupling adds to the polaron's mass, to first order, as α = 8.92 would in a round band. By direction and band, the masses run from about 3.7 to 12 or more, so one mass stands for them only roughly. The polaron's binding and mass count as no value, since so strongly coupled a carrier may well trap itself and hop, which a large polaron's model doesn't describe. The conductivity mass and the polaron's mass are unsure, since they depend on how the band is interpolated and averaged between the calculated directions.", "Each band within 0.12 eV of an edge is calculated out to 0.4 Å⁻¹ from it, and interpolated smoothly between the calculated directions. The conductivity mass is from the carriers' mean squared speed in those bands, by Boltzmann's weights. Their kT is set to two fifths of the phonons' energy, so that a parabolic band's current would be carried at that energy.", "For the coupling and the range of masses, a band is taken as a parabola in each direction, which understates α and the polaron's mass where it flattens further out. Where it doesn't reach the phonons' energy, the parabola is fitted where it comes nearest to that, and is rough. In the coupling, a split-off band counts by its Boltzmann factor at 300 K, or is left out if it's over 0.04 eV away and flat in some direction. A polaron's mass is the conductivity mass times the factor that Feynman's whole solution gives for the ellipsoid that best fits its band."]}, "run_times": {"this_property": ["r²SCAN DFPT Γ-point phonons, permittivity and Born charges with their ground state (36 atoms, 24 k-points, further k-points of its own for the field's response): 68 s on 16 vCPUs (AMD EPYC).", "r²SCAN single point with band energies, 2 runs (36 atoms, 24 k-points, bands at 105 k-points): 25 to 26 s each on 16 vCPUs (AMD EPYC).", "Together these used 32 vCPU-minutes."]}}